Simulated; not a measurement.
{"formula": "Yb2Co3Ga9", "space_group": "Cmcm", "property": "Bader charges", "method": {"name": "r²SCAN, with Bader's analysis of the density", "program": "our DFT code", "known_error": "In our tests on over 100 crystals, our DFT code's and VASP's mean charges of an element differed by 0.01 e in the median, and by about 0.3 e at most, in perchlorates, where our DFT code's match a calculation with all the electrons."}, "notes": ["Sites are numbered by element in the order of the structure's list, and are given only where an element's atoms differ by 0.05 e or more.", "A Bader charge is not an oxidation state: in a salt it's usually smaller, and in an alloy it also counts how the atoms share the space.", "Our own script averages the atoms' charges, and gives any maximum of the density on a bond between two like atoms of a non-metal or metalloid to those atoms.", "Electrons between the atoms, as in an electride, count as an atom's unless the density has a maximum there.", "The values leave out spin–orbit coupling.", "The remaining notes are on the crystal's structure and ground state.", "r²SCAN binds trivalent Yb too weakly, by about 0.6 eV for each Yb atom beyond its usual error, and divalent YbCl₂ by 0.4, in our tests against measurement. It also puts Yb's filled 4f levels too high, which narrows the gap of a compound of divalent Yb or closes it. r²SCAN puts the magnetic metals Cr, Fe and Co too low in energy beside many of their compounds, so one that has been made can seem unstable, most of all where that element is among its competing phases."], "caution": "The crystal's structure or ground state is in some doubt; see the notes after the results.", "values": {"mean_charges_e": {"Yb": 1.34, "Co": -0.54, "Ga": -0.12}, "charges_of_unlike_sites_e": {"Ga1": -0.19, "Ga2": -0.03, "Ga3": -0.17, "Ga4": -0.11}, "mean_basin_volumes_Å3": {"Yb": 15.0, "Co": 14.2, "Ga": 15.8}}, "structure": {"cell": {"a": 12.51, "b": 7.268, "c": 9.437}, "sites": [["Yb", "8g", 0.165, 0.1666, 0.25], ["Co", "4a", 0, 0, 0], ["Co", "8e", 0.3288, 0, 0], ["Ga", "4c", 0, 0.8789, 0.25], ["Ga", "8f", 0, 0.3361, 0.0598], ["Ga", "8g", 0.1079, 0.5579, 0.25], ["Ga", "16h", 0.1656, 0.1684, 0.5679]], "relaxed_in": "r²SCAN", "starting_structure": "a calculated one from the Materials Project"}, "ground_state": {"method": "r²SCAN", "program": "our DFT code", "energy_above_hull_meV_per_atom": 5, "magnetic_order": "none"}, "notes_on_the_results": {"notes": ["The remaining notes are on the crystal's structure and ground state.", "Spin–orbit coupling takes the ground state's density of states at the Fermi level from 0.64 to 1.08 per eV per atom. So large a change may come from a sharp peak, and is then unreliable."]}, "run_times": {"this_property": ["Our DFT code, r²SCAN single point with Bader charges (28 atoms, 240 k-points): 92 s on 16 vCPUs (Intel Xeon)."]}}